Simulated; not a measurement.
{"formula": "Dy2O3", "space_group": "Ia-3", "property": "point defect", "of": {"defect": "interstitial Dy"}, "method": {"name": "HSE06 supercell at one k-point, with the atoms relaxed from where r²SCAN left them after a search in PBEsol, and corrected for its size, with r²SCAN's changes of energy in a larger supercell of 160 atoms, with the 4f electrons of Dy held in the core, as many as Dy³⁺ has", "program": "VASP 6.6.1, with our DFT code for the band gap and the permittivities, and pydefect 0.10.1 for the correction", "known_error": "This sort of defect wasn't checked systematically, but donors' levels deeper than 0.1 eV were 0.3 eV from measured ones on average, and anion vacancies' 0.5 eV; any level at which the 4f shell of Dy gains or loses an electron is missing, and so is any charge that needs one; those tests had no larger supercell and no relaxation in the hybrid."}, "notes": ["Each charge's spin was chosen in PBEsol, at a k-point that splits degenerate levels, so a higher one may be the true one. Only its likeliest places were calculated, so a lower one may have been missed. Only the nearest neighbours are listed, so longer bonds may be left out.", "The remaining notes are on the crystal's structure and ground state.", "Dy is calculated as trivalent, with its 4f electrons held in the core, so their moment and levels are left out. Its PAW file is pslibrary's, regenerated with an added f projector that was set by agreement with VASP.", "The gap in r²SCAN is usually too narrow, but the 4f levels that are left out, above all Pr's and Tb's, can really lie inside a wide gap, and make the real one narrower still."], "caution": "Some of these results are doubtful; see the notes after them.", "structure": {"cell": {"a": 10.598}, "sites": [["Dy", "8a", 0, 0, 0], ["Dy", "24d", 0.2825, 0, 0.25], ["O", "48e", 0.0986, 0.141, 0.6295]], "relaxed_in": "r²SCAN", "starting_structure": "a calculated one from the Materials Project"}, "values": {"host_band_gap_eV": 5.48, "stable_charges": [3, 2, 1, 0, -1], "transition_levels": [{"charges": "+3/+2", "above_valence_band_eV": 3.98, "below_conduction_band_eV": 1.5}, {"charges": "+2/+1", "above_valence_band_eV": 4.57, "below_conduction_band_eV": 0.91}, {"charges": "+1/0", "above_valence_band_eV": 4.74, "below_conduction_band_eV": 0.74}, {"charges": "0/-1", "above_valence_band_eV": 5.16, "below_conduction_band_eV": 0.32}], "capture_of_a_carrier": {"charge_before": 2, "captures": "hole", "zero_phonon_line_eV": 3.98, "relaxation_energy_eV": 0.88, "mean_phonon_energy_meV": 50, "huang_rhys_factor": 17.6, "classical_barrier_to_nonradiative_capture_eV": 2.73, "emission_peak_if_radiative_eV": 3.1, "emission_width_at_300_K_eV": 0.57}}, "ground_state": {"method": "r²SCAN", "program": "our DFT code", "energy_above_hull_meV_per_atom": 0, "magnetic_order_without_4f_moments": "none"}, "notes_on_the_results": {"notes": ["Charges from +3 to −1 were calculated, in a supercell of 80 atoms whose images lie 10.6 Å apart. There, at one mean-value k-point, away from Γ, VASP relaxed 15 defect structures with PBEsol, and then, with r²SCAN, the best at each charge that the defect held. A relaxation stops, often at its first step in the second functional, once it is predicted to gain under 4 meV more in the first or 8 meV in the second, and that gain is counted. One that runs out of steps may have up to 50 meV left. The size correction (after Kumagai and Oba) uses a static permittivity of 12.8.", "VASP then relaxed the perfect cell and five of the defect's structures in HSE06, on the same lattice. The perfect cell's atoms moved by up to 0.01 Å, which gained 0.01 eV, and the defect's structures were given the same moves beforehand. The valence-band top is the perfect cell's highest level, moved by r²SCAN's step from its k-point to the true top, and the gap of 5.5 eV is HSE06's by our DFT code. The 4f electrons of Dy are held in the core, so any band edge, level or trapping that they would bring is left out.", "With r²SCAN, VASP also relaxed the states that are stable or nearly so in a larger supercell, of 160 atoms whose images lie 15.0 Å apart, and corrected them likewise. That changed their energies by −0.10 eV at +3, +0.02 eV at +2, +0.04 eV at +1, +0.01 eV at 0 and +0.11 eV at −1. HSE06 wasn't run in that cell, and its energies at those charges are given the same changes. A still larger cell might move a level by up to as much again, either way.", "As the Fermi level rises through the gap, the defect's charge goes from +3 to +2, then +1, then 0, then −1. (+3/+2) lies 3.98 eV above the valence-band top and 1.50 eV below the conduction-band bottom. (+2/+1) lies 4.57 eV above the valence-band top and 0.91 eV below the conduction-band bottom. (+1/0) lies 4.74 eV above the valence-band top and 0.74 eV below the conduction-band bottom. (0/−1) lies 5.16 eV above the valence-band top and 0.32 eV below the conduction-band bottom.", "Counting from the valence-band top, the study from r²SCAN's energies, in the same gap, has (+3/+2) at 3.91 eV; (+2/+1) at 4.56 eV; (+1/0) at 4.64 eV; (0/−1) at 5.15 eV.", "At a charge of +3, it has 6 O at 2.20 to 2.33 Å. At a charge of +2, with one unpaired electron and 50% of the atoms' spin on one Dy, it has 6 O at 2.20 to 2.39 Å, and one Dy atom has moved 0.8 Å away from it. At a charge of +1, it has 6 O at 2.21 to 2.43 Å, and one Dy atom has moved 0.8 Å away from it. At a charge of 0, with one unpaired electron and 41% of the atoms' spin on three Dy, it has 6 O at 2.19 to 2.35 Å. At a charge of −1, with two unpaired electrons and 65% of the atoms' spin on six Dy, it has 6 O at 2.19 to 2.37 Å, and one Dy atom has moved 0.7 Å away from it.", "The defect's own relaxation in HSE06 gained 0.01 eV at +3, 0.02 eV at +2, 0.02 eV at +1, 0.03 eV at 0 and 0.02 eV at −1.", "At a charge of +2 the defect can capture a hole from the valence-band top, which frees 3.98 eV. The atoms then move, by 3.2 amu^½ Å in mass-weighted distance, and give 0.88 eV to phonons, so the emission peaks at 3.10 eV. Of that relaxation, 0.21 eV is the correction for the cell's size, mostly for the ions' polarisation beyond it. The motion and its forces are only those within the cell. By the forces that set off that motion, the phonons' mean energy is 50 meV, and so the Huang–Rhys factor is 18. That makes the band 0.49 eV wide at half its height in the cold, and 0.57 eV at 300 K. The two states' parabolas cross 2.7 eV up, which is the classical barrier to capture without light. Any error in HSE06's gap passes into these energies. Stiff modes rule the phonons' mean energy, so the Huang–Rhys factor is a lower bound. This isn't the light of a transition within Dy's own d or f shells, which wasn't calculated. In our one test, HSE06 put the emission of C in GaN 0.6 eV too low.", "The charge +1 is stable by only 0.08 eV, which is within this method's error, so it may not be stable at all. HSE06 often makes so wide a gap too narrow, by a few tenths of an eV or, in the widest, by over 2 eV, so levels may lie further from one edge or both than is given, and one just inside the true gap may be missed.", "The remaining notes are on the crystal's structure and ground state.", "Only estimates put some other structures of this formula higher, so one may still be lower. They rest partly on a stored DFT result in VASP's r²SCAN+rVV10, shifted by a fit to the scale of our DFT code's r²SCAN, and partly on a structure that a learned potential relaxed, and DFT didn't."]}, "run_times": {"this_property": ["Our DFT code, r²SCAN single point (40 atoms, 3×3×3 k-mesh): 10 s on 4 vCPUs (AMD EPYC).", "Our DFT code, HSE06 single point with band energies (40 atoms, 2×2×2 k-mesh, bands at 2 k-points): 2.6 min on 16 vCPUs (AMD EPYC).", "Our DFT code, r²SCAN single point with band energies (40 atoms, 32 k-points, bands at 4 k-points): 18 s on 4 vCPUs (AMD EPYC).", "Our DFT code, r²SCAN DFPT Γ-point phonons, permittivity and Born charges with their ground state (40 atoms, 3×3×3 k-mesh): 9.3 min on 16 vCPUs (AMD EPYC).", "pydefect, finite-size charge corrections, 27 runs: 2 to 3 s each on 4 vCPUs, summing to 65 s.", "Its runs, timed or not, include those on the perfect crystal, and the semilocal search for the defect's structures."]}}